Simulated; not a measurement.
{"formula": "Ag6Ge2O7", "space_group": "P2_1", "property": "refractive index and optical absorption", "method": {"name": "r²SCAN by independent particles, moved to HSE06's gap, without excitons, local fields, phonons or spin–orbit coupling", "program": "dft", "known_error": "In our tests on 54 crystals with direct gaps over 1.2 eV, it missed the refractive index measured below the gap by 3% on average, while Abbe numbers were about a quarter too high, and absorption near the edge was often only half the measured."}, "notes": ["The onsets share the error of HSE06's gap. In our tests on 80 compounds of Cu or Ag, HSE06 missed the measured gap by 0.35 eV on average, and was usually too narrow.", "The remaining notes are on the crystal's structure and ground state.", "r²SCAN puts Cu's and Ag's filled d levels too high, so such a compound's gap is typically 0.8 to 1.5 eV too narrow, and can close."], "caution": "Some of these results are doubtful; see the notes after them.", "values": {"refractive_index_at_long_wavelengths": 2.25, "electronic_permittivity": 5.07, "refractive_index_at_589_nm": 2.47, "refractive_index_at_589_nm_by_polarisation": {"at 21° from c": 2.41, "along b": 2.45, "at 21° from a": 2.55}, "birefringence_at_long_wavelengths": 0.058, "birefringence_at_589_nm": 0.146, "abbe_number": null, "onset_of_direct_absorption_at_1_per_μm_eV": 1.77, "onset_above_band_gap_eV": 0.62, "onset_of_direct_absorption_at_10_per_μm_eV": 2.83, "direct_absorption_at_589_nm_per_μm": 2.6, "efficiency_of_an_ideal_solar_cell_0.5_μm_thick_by_direct_absorption_percent": 17.9}, "structure": {"cell": {"a": 5.397, "b": 10.104, "c": 15.996, "beta": 90.42}, "sites": [["Ag", "2a", 0.1911, -0.0048, 0.1735], ["Ag", "2a", 0.2026, 0.3278, 0.5734], ["Ag", "2a", 0.2284, 0.2889, 0.0844], ["Ag", "2a", 0.2202, 0.9861, 0.678], ["Ag", "2a", 0.2019, 0.7812, 0.8123], ["Ag", "2a", 0.1977, 0.7715, 0.5511], ["Ag", "2a", 0.2205, 0.4987, 0.4234], ["Ag", "2a", 0.2214, 0.5286, 0.7055], ["Ag", "2a", 0.2418, 0.7828, 0.3479], ["Ag", "2a", 0.2018, 0.7288, 0.0143], ["Ag", "2a", 0.2198, 0.5, 0.1958], ["Ag", "2a", 0.3215, 0.4793, 0.9241], ["Ge", "2a", 0.211, 0.2513, 0.7956], ["Ge", "2a", 0.2554, 0.0344, 0.9351], ["Ge", "2a", 0.2706, 0.0549, 0.4702], ["Ge", "2a", 0.2766, 0.2389, 0.3045], ["O", "2a", -0.0008, 0.1672, 0.7311], ["O", "2a", 0.053, 0.3425, 0.8742], ["O", "2a", 0.0503, 0.7288, 0.6895], ["O", "2a", 0.0545, 0.5501, 0.5427], ["O", "2a", 0.0692, 0.5388, 0.0683], ["O", "2a", 0.3652, 0.1193, 0.5662], ["O", "2a", 0.3778, 0.097, 0.028], ["O", "2a", 0.3569, 0.8695, 0.9236], ["O", "2a", 0.393, 0.1684, 0.2137], ["O", "2a", 0.3714, 0.4056, 0.3119], ["O", "2a", 0.3882, 0.8948, 0.4554], ["O", "2a", 0.3835, 0.1249, 0.8494], ["O", "2a", 0.4093, 0.1563, 0.3917], ["O", "2a", 0.4175, 0.3509, 0.7411]], "relaxed_in": "r²SCAN", "starting_structure": "a measured one from the Crystallography Open Database"}, "ground_state": {"method": "r²SCAN", "program": "dft", "energy_above_hull_meV_per_atom": 17, "magnetic_order": "none"}, "notes_on_the_results": {"notes": ["Every transition is moved up by 0.89 eV, which makes the least direct gap 1.31 eV, as in HSE06. The band gap in HSE06 is 1.15 eV, and without phonons nothing is absorbed between the two.", "The transition across r²SCAN's least direct gap, at Γ, is forbidden or nearly so: its Kane energy 2|p|²/m is under 0.01 eV. No transition at that point up to 3.0 eV higher has a mean Kane energy of 1 eV.", "Direct absorption that is under 1 per μm, but can still matter in a thick piece, begins at the least direct gap of 1.31 eV.", "Some polarisation reaches 1 per μm at 1.69 eV, and at 1.84 eV all of them do, a spread of 0.14 eV. The first polarisation lies at 27° from c and the last at 39° from a, 78° apart.", "Up to 8 eV, the mean ε₂, smoothed by 0.1 eV, has a peak of 3.7 at 6.2 eV.", "Light of 589 nm lies above the direct gap, so the index there is the real part of a complex one, which we haven't tested and which can change fast with the wavelength. The mean index rises by 0.0851 from 656 to 486 nm, for an Abbe number of 17.3, which doesn't count, since the crystal absorbs at or near those wavelengths.", "Sunlight (AM1.5G) offers 42.3 mA/cm² above the band gap of 1.15 eV, of which a film 500 nm thick on a mirror, with no reflection at its front, absorbs 23.0 by direct transitions. With only the radiative loss of a perfect absorber with that gap, a film's efficiency would be 17.9%. That is as uncertain as the absorption near the edge.", "The shift exceeds the gap that it corrects, so the strength of the absorption near the edge is uncertain.", "The remaining notes are on the crystal's structure and ground state.", "The crystal's relaxation moved far from the starting structure."]}, "run_times": {"this_property": ["HSE06 single point with band energies (60 atoms, 6 k-points, bands at 6 k-points): 93 s on 32 vCPUs (Intel Xeon).", "r²SCAN single point with independent-particle optics (60 atoms, 48 k-points, 24-point k-mesh for the optics, 551 bands, k·p interpolation between the k-points): 8.8 min on 16 vCPUs (Intel Xeon).", "r²SCAN single point with independent-particle optics (60 atoms, 48 k-points, 1 k-point for the optics, 69 empty bands): 3.9 min on 16 vCPUs (Intel Xeon).", "Together these used 4.2 vCPU-hours."]}}